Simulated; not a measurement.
{"formula": "PbLuAuS3", "space_group": "Cmcm", "property": "effective masses", "method": {"name": "r²SCAN without spin–orbit coupling or phonons, as the bare bands' conductivity masses, averaged over each edge's carriers at 300 K", "program": "The DFT code and BoltzTraP2 26.3.1", "known_error": "Without spin–orbit coupling, masses in compounds of Tl, Pb, Bi, Po or At can be far off, and in our tests on two lead chalcogenides were about four times the measured ones or more."}, "notes": ["A carrier's mass is the harmonic mean over directions.", "The distance to the next band is the least at one k-point, among the states within 0.1 eV of the edge.", "Spin–orbit coupling on its heavy atoms can change the masses markedly.", "Coordinates of k are in the reciprocal axes of the conventional cell.", "The remaining notes are on the crystal's structure and ground state.", "Without spin–orbit coupling, the gap in r²SCAN of a compound of Pb, Bi or Po can be far wider than the real one, as it is in PbTe and Bi₂Te₃.", "With spin–orbit coupling a gap in r²SCAN is usually too narrow, so it needn't be nearer the real one than the gap without."], "structure": {"cell": {"a": 4.016, "b": 14.26, "c": 10.255}, "sites": [["Pb", "4c", 0, 0.3079, 0.25], ["Lu", "4a", 0, 0, 0], ["Au", "4c", 0, 0.6419, 0.25], ["S", "4c", 0, 0.9447, 0.25], ["S", "8f", 0, 0.3735, 0.5253]], "relaxed_in": "r²SCAN", "starting_structure": "a calculated one from the Open Quantum Materials Database"}, "values": {"electron_mass_mₑ": 0.43, "electron_masses_by_direction_mₑ": {"along b": 0.28, "along a": 0.5, "along c": 0.73}, "electron_density_of_states_mass_mₑ": 1.5, "effective_density_of_conduction_states_at_300_K_per_cm3": 4.6e+19, "conduction_bottom_at": "zone-boundary point k = (0.5, 0.5, 0.5)", "distance_to_the_next_conduction_band_eV": 0.0, "hole_mass_mₑ": 0.52, "hole_masses_by_direction_mₑ": {"along b": 0.35, "along a": 0.39, "along c": 2.4}, "hole_density_of_states_mass_mₑ": 0.68, "effective_density_of_valence_states_at_300_K_per_cm3": 1.4e+19, "valence_top_at": "Γ", "distance_to_the_next_valence_band_eV": 0.3}, "ground_state": {"method": "r²SCAN", "program": "dft", "energy_above_hull_meV_per_atom": 28, "magnetic_order": "none"}, "notes_on_the_results": {"notes": ["Two bands meet at the conduction bottom, to within 5 meV."]}, "run_times": {"this_property": ["r²SCAN single point with band energies (12 atoms, 48 k-points, bands at 42 k-points): 10 s on 4 vCPUs (AMD EPYC).", "r²SCAN single point with band energies, 5 runs (12 atoms, 48 k-points): from 11 s (bands at 220 k-points) to 18 s (bands at 320 k-points) on 16 vCPUs, summing to 78 s.", "BoltzTraP2, band interpolation and Boltzmann transport (12 atoms, 4 bands, 739 irreducible k-points): 18 s on 4 vCPUs (AMD EPYC).", "Together these used 23 vCPU-minutes."]}}